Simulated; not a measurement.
{"formula": "Ag3Zr2F14", "space_group": "P-1", "property": "magnetic ground state among collinear orders", "method": {"name": "r²SCAN", "program": "dft", "known_error": "On insulators without a U in our tests, it told rightly whether a magnet has a net moment or is an antiferromagnet in 124 of 135, missed measured ordered moments by 0.4 μB on average, and gave an order to 9 of 22 that really have none. Its competing phases and elements may have used one too. Put on one zero, their energies agreed within 0.13 meV per atom in nine of ten, but about one magnetic run in fifty ended in another state."}, "notes": ["The moments are spins alone, and a site's is that within a sphere whose radius is about 0.4 of its atom's shortest bond.", "A label such as Ag1 counts that element's sites, in the structure's order."], "caution": "Some of these results are doubtful; see the notes after them.", "structure": {"cell": {"a": 5.647, "b": 5.703, "c": 9.253, "alpha": 87.9, "beta": 88.64, "gamma": 71.9}, "sites": [["Ag", "1a", 0, 0, 0], ["Ag", "2i", 0.1832, 0.1923, 0.6073], ["Zr", "2i", 0.4051, 0.4061, 0.214], ["F", "1b", 0, 0, 0.5], ["F", "1e", 0.5, 0.5, 0], ["F", "2i", 0.1556, 0.2868, 0.126], ["F", "2i", 0.1576, 0.5098, 0.3904], ["F", "2i", 0.1699, 0.7652, 0.1729], ["F", "2i", 0.3086, 0.8982, 0.8573], ["F", "2i", 0.3588, 0.419, 0.7113], ["F", "2i", 0.4957, 0.8614, 0.618]], "relaxed_in": "r²SCAN", "starting_structure": "a calculated one from the Materials Project"}, "values": {"magnetic_order": "antiferromagnetic", "kind_of_order_is_decided_in_this_method": true, "net_moment_μB_per_formula_unit": 0.0, "site_moments_μB": {"Ag1": [0.61, -0.61], "Ag2": [0.46, -0.46], "F7": [0.05, -0.05], "F5": [0.08, -0.08], "F6": [0.08, -0.08], "F4": [0.07, -0.07], "F8": [0.06, -0.06]}, "list_of_orders": [{"order": "the ground state's order (spins opposed in none of the Ag–Ag pairs at 3.97 Å, all at 4.00 Å, half at 4.03 Å and half at 5.76 Å)", "energy_meV_per_magnetic_atom": -37}, {"order": "spins opposed in none of the Ag–Ag pairs at 3.97 Å, all at 4.00 Å, none at 4.03 Å and all at 5.76 Å", "energy_meV_per_magnetic_atom": -33}, {"order": "spins opposed in none of the Ag–Ag pairs at 3.97 Å, all at 4.00 Å, all at 4.03 Å and none at 5.76 Å", "energy_meV_per_magnetic_atom": -33}, {"order": "spins opposed in half of the Ag–Ag pairs at 5.76 Å (0.6 μB on only 1/3 of the Ag)", "energy_meV_per_magnetic_atom": -2.2}, {"order": "parallel spins (0.6 μB on only 1/3 of the Ag)", "energy_meV_per_magnetic_atom": 0}]}, "ground_state": {"method": "r²SCAN", "program": "dft", "energy_above_hull_meV_per_atom": 25}, "notes_on_the_results": {"notes": ["By their coarse meshes of k-points, the list's energies can be several meV off.", "The crystal's relaxation began in space group C2/m with 19 atoms in the primitive cell, and didn't keep that symmetry.", "Spins are parallel out to 3.96 Å, and opposed in all of the Ag2–Ag2 pairs at 4.05 Å and in all at 4.08 Å. The spins form (011) layers 0.9 to 2.8 Å apart, three up and three down. The pairs that F bridges at over 140° are Ag–F–Ag at 4.05 Å (180°), all opposed.", "This is the lowest state found from seven collinear starts. The list's distances and energies, per Ag, are from rougher runs with fewer k-points, on the structure relaxed from parallel spins. With the two compared states relaxed and with the full k-points, this state lies 47 meV per Ag below parallel spins. The list leaves out further states, from 0.0 up.", "Without a U, the gap in r²SCAN of a compound with moments on an open d shell can be several times too narrow."]}}